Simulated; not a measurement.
{"formula": "CeCmV2O8", "space_group": "I-4m2", "property": "electric field gradients and quadrupole couplings", "method": {"name": "r²SCAN+U (U = 1 eV on Ce and 1 eV on V)", "program": "dft", "known_error": "In our tests on 74 crystals, none a known magnet or with a U, 83 quadrupole couplings lay typically 10% from the measured ones, but small ones can be far off, and in four salts with nearly degenerate d orbitals Fe's Mössbauer splittings were mostly 1.6 to 3 times too large."}, "notes": ["The gradients are for atoms at rest. Vzz is the tensor's principal value of largest size. A coupling is the size of eQVzz/h, for the isotope's tabulated quadrupole moment Q (Stone, IAEA, INDC(NDS)-0833, 2021). A site's number counts its element's sites in the structure's order.", "Spin–orbit coupling is left out, which can move the gradients at and beside Ce and Cm. In our tests it moved some heavy elements' by next to nothing, and Bi's in Bi₂Se₃ by over half.", "The gradients are those of the magnetic state, whose order, uneven filling of the orbitals or slight distortion can give a site a gradient or an asymmetry that the structure's symmetry forbids. Where it makes a site's atoms differ, the largest is given. An NQR line leaves out the hyperfine field of that order, which would split it.", "The remaining notes are on the crystal's structure and ground state.", "Nearly all the compounds of Cm from which the hull is built are copies of like elements' compounds, so a missing competing phase is likelier than usual.", "In our tests on UO₂, CeO₂ and CeF₃, the gap in r²SCAN+U was about 1 to 3 eV too narrow (against the measured gaps in Chen and Kaltsoyannis, J. Phys. Chem. C 126, 11426, 2022; Lukens et al., Chemical Science, 2023; and Itoh et al., Journal of Luminescence, 2009).", "r²SCAN+U can choose the wrong magnetic order, or give one to a crystal that really has none."], "caution": "The crystal's structure or ground state is in some doubt; see the notes after the results.", "structure": {"cell": {"a": 7.346, "c": 6.464}, "sites": [["Ce", "2a", 0, 0, 0], ["Cm", "2c", 0, 0.5, 0.25], ["V", "2b", 0, 0, 0.5], ["V", "2d", 0, 0.5, 0.75], ["O", "8i", 0.1809, 0, 0.6673], ["O", "8i", 0.3214, 0, 0.0801]], "relaxed_in": "r²SCAN+U (U = 1 eV on Ce and 1 eV on V)", "starting_structure": "a guess, made by putting other elements into another crystal's structure, with its cell estimated from like compounds, by learned potentials and a fit to DFT's volumes"}, "values": {"sites": {"Ce": {"Vzz_1e21_V_per_m2": null}, "Cm": {"Vzz_1e21_V_per_m2": null}, "V1": {"Vzz_1e21_V_per_m2": -3.6, "asymmetry": 0.0, "Vzz_axis": "along c", "isotope": "51V", "quadrupole_coupling_size_MHz": 4.52, "highest_NQR_line_MHz": 0.969}, "V2": {"Vzz_1e21_V_per_m2": -4.69, "asymmetry": 0.0, "Vzz_axis": "along c", "isotope": "51V", "quadrupole_coupling_size_MHz": 5.89, "highest_NQR_line_MHz": 1.26}, "O1": {"Vzz_1e21_V_per_m2": 2.14, "asymmetry": 0.62, "isotope": "17O", "quadrupole_coupling_size_MHz": 1.32, "highest_NQR_line_MHz": 0.372}, "O2": {"Vzz_1e21_V_per_m2": 2.07, "asymmetry": 0.58, "isotope": "17O", "quadrupole_coupling_size_MHz": 1.28, "highest_NQR_line_MHz": 0.364}}}, "ground_state": {"method": "r²SCAN+U", "program": "dft", "energy_above_hull_meV_per_atom": 2, "magnetic_order": "ferromagnetic", "kind_of_order_is_decided_in_this_method": false}, "notes_on_the_results": {"notes": ["In 10²¹ V/m², Vzz comes out as +3.17 (asymmetry 0.00) at Ce and +7.21 (asymmetry 0.00) at Cm. That isn't given as a value, since the f shell may be partly filled, and this calculation can't be relied on for which of its orbitals are filled.", "By Löwdin's projections, V1's d orbitals hold 3.25 electrons, and dxy + dx²−y² − (dxz + dyz)/2 − dz² is −0.01, with z along the axis of Vzz; V2's d orbitals hold 3.24 electrons, and dxy + dx²−y² − (dxz + dyz)/2 − dz² is −0.03, with z along the axis of Vzz. These counts move charge from anions to cations, so they compare only between sites with like neighbours, and to about 0.03 electron. A positive imbalance makes Vzz more positive, but uneven p orbitals, which aren't counted, often outweigh it.", "The remaining notes are on the crystal's structure and ground state.", "The magnetic order is undecided, since the lowest states are too close to rank with confidence.", "The gap depends on the order: in r²SCAN+U and on the same k-points, another state, with opposed spins and no net moment, has a gap that is 0.09 eV wider.", "The electrons with a U may settle in several states, and this is the lowest that a search found in this cell."]}, "run_times": {"this_property": ["r²SCAN+U single point with electric field gradients (12 atoms, 256 k-points, spin-polarised): 2.7 min on 4 vCPUs (Intel Xeon).", "r²SCAN+U single point (12 atoms, 256 k-points, spin-polarised): 2.2 min on 4 vCPUs (Intel Xeon).", "Together these used 20 vCPU-minutes."]}}